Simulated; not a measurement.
{"series": "ZrO2 with 2n Sc on cation sites and n anion vacancies, in a cell of 32 formula units, as a (111) film at +2% strain", "what_changes": "the number n", "about": "These values are gathered from the members' own records, and the series may have further members that aren't given here. A pair of members is compared in the methods that have both. The methods disagree on it if two put it in opposite orders, each by more than any stated margin, and it's otherwise too close to tell if one is within that margin. Signs are counted likewise. A percentage is null where the mean size is within the margin. Agreement between methods doesn't show that they're right.", "quantities": [{"quantity": "the monoclinic (P2₁/c) phase's energy over that of the polar phase in the film's named orientation, in meV per formula unit"}, {"quantity": "the tetragonal (P4₂/nmc) phase's energy over that of the polar phase in the film's named orientation, in meV per formula unit"}, {"quantity": "the best-oriented polar phase's energy over that of the polar phase in the film's named orientation, in meV per formula unit"}, {"quantity": "the polar phase's gap, in eV", "methods_and_checks": ["DFT, from structures that the learned potential PET-MAD proposed. Each semilocal functional has its own relaxations, and any other method is a single point on those of r²SCAN+rVV10. A film is a bulk cell, strained from its own composition's stress-free polar phase. The gap counts a defect's level. The nearest checks against measurements follow. The HSE06 gap, against a film of Hf0.5Zr0.5O2: 6% too high on 1 value (mark 10%). This met our marks."], "agreement": {"margin": 0.03, "all methods": {"on_each_pair's_order": {"agree": 1, "disagree": 0}}, "r²SCAN against r²SCAN+rVV10": {"on_each_pair's_order": {"agree": 1, "disagree": 0}, "mean_difference": 0.05, "mean_absolute_difference_as_percent_of_the_mean_size": 1.2}, "PBEsol against r²SCAN+rVV10": {"on_each_pair's_order": {"agree": 1, "disagree": 0}, "mean_difference": -0.45, "mean_absolute_difference_as_percent_of_the_mean_size": 10.9}, "LDA against r²SCAN+rVV10": {"on_each_pair's_order": {"agree": 1, "disagree": 0}, "mean_difference": -0.465, "mean_absolute_difference_as_percent_of_the_mean_size": 11.3}, "HSE06 against r²SCAN+rVV10": {"on_each_pair's_order": {"agree": 1, "disagree": 0}, "mean_difference": 1.13, "mean_absolute_difference_as_percent_of_the_mean_size": 27.4}}}, {"quantity": "the barrier to uniform reversal by the tetragonal structure, in meV per formula unit"}, {"quantity": "the barrier to uniform reversal across the cation planes, in meV per formula unit"}, {"quantity": "the barrier on the lowest free path found, in meV per formula unit"}, {"quantity": "the polarisation that reverses by the tetragonal structure, in μC/cm²", "methods_and_checks": ["DFT, from structures that the learned potential PET-MAD proposed. Each semilocal functional has its own relaxations, and any other method is a single point on those of r²SCAN+rVV10. A film is a bulk cell, strained from its own composition's stress-free polar phase. The nearest checks against measurements follow, for r²SCAN+rVV10. The polarisation by the tetragonal route, against spontaneous ones inferred from Y-doped HfO2 films: 12% off on 3 values (mark 20%). This met our marks. That polarisation, against √3 times the remanent one of (111) HfO2 films with Ce, Y or Zr: 2.1 times as large on 5 values (mark 20%); the changes are 46% off; 2 of 2 go the right way. This missed our marks. A remanent value counts only the part of a film that is polar and switches."], "agreement": {"margin": 0.3, "all methods": {"on_each_pair's_order": {"agree": 1, "disagree": 0}}, "r²SCAN against r²SCAN+rVV10": {"on_each_pair's_order": {"agree": 1, "disagree": 0}, "mean_difference": -2.45, "mean_absolute_difference_as_percent_of_the_mean_size": 5.4}, "PBEsol against r²SCAN+rVV10": {"on_each_pair's_order": {"agree": 1, "disagree": 0}, "mean_difference": 1.0, "mean_absolute_difference_as_percent_of_the_mean_size": 2.2}, "LDA against r²SCAN+rVV10": {"on_each_pair's_order": {"agree": 1, "disagree": 0}, "mean_difference": 3.4, "mean_absolute_difference_as_percent_of_the_mean_size": 7.4}}}, {"quantity": "the polarisation that reverses across the cation planes, in μC/cm²", "methods_and_checks": ["DFT, from structures that the learned potential PET-MAD proposed. Each semilocal functional has its own relaxations, and any other method is a single point on those of r²SCAN+rVV10. A film is a bulk cell, strained from its own composition's stress-free polar phase. The nearest checks against measurements follow, for r²SCAN+rVV10. The polarisation by the tetragonal route, against spontaneous ones inferred from Y-doped HfO2 films: 12% off on 3 values (mark 20%). This met our marks. That polarisation, against √3 times the remanent one of (111) HfO2 films with Ce, Y or Zr: 2.1 times as large on 5 values (mark 20%); the changes are 46% off; 2 of 2 go the right way. This missed our marks. A remanent value counts only the part of a film that is polar and switches."], "agreement": {"margin": 0.3, "all methods": {"on_each_pair's_order": {"agree": 0, "disagree": 1}}, "r²SCAN against r²SCAN+rVV10": {"on_each_pair's_order": {"agree": 0, "disagree": 0, "too_close_to_tell": 1}, "mean_difference": 1.85, "mean_absolute_difference_as_percent_of_the_mean_size": 2.6}, "PBEsol against r²SCAN+rVV10": {"on_each_pair's_order": {"agree": 0, "disagree": 0, "too_close_to_tell": 1}, "mean_difference": -0.3, "mean_absolute_difference_as_percent_of_the_mean_size": 0.4}, "LDA against r²SCAN+rVV10": {"on_each_pair's_order": {"agree": 0, "disagree": 0, "too_close_to_tell": 1}, "mean_difference": -0.8, "mean_absolute_difference_as_percent_of_the_mean_size": 1.1}}}]}